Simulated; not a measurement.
{"formula": "ZrNiSn", "space_group": "F-43m", "property": "the elastic constants, and the bulk, shear and Young's moduli", "method": {"name": "small strains, starting from the crystal as relaxed in r²SCAN", "program": "VASP 6.6.1", "run_in": "r²SCAN", "as_run": ["VASP strained the relaxed crystal, in r²SCAN."], "in_general": "The cell is strained slightly along each independent direction, its atoms are relaxed, and the elastic constants are read from the stresses, in the ground state's own method and magnetic order. The moduli are Hill's means for a dense polycrystal at 0 K. They say how a perfect crystal gives at first, and nothing of when it yields or breaks. Our DFT code, VASP or ABINIT gives the forces and stresses, and our own scripts fit the constants to them. Outside our DFT code they also relax the atoms, and they correct VASP's stress for its cutoff."}, "notes": ["VASP strained the relaxed crystal, in r²SCAN."], "values": {"bulk_modulus_in_GPa": 131, "shear_modulus_in_GPa": 81, "Young's_modulus_in_GPa": 201}, "structure": {"cell": {"a": 6.115}, "sites": [["Zr", "4a", 0, 0, 0], ["Ni", "4c", 0.25, 0.25, 0.25], ["Sn", "4b", 0.5, 0.5, 0.5]], "relaxed_in": "r²SCAN", "starting_structure": "a calculated one from the Materials Project"}, "notes_on_the_results": {"notes": ["Elastic constants in GPa (atoms relaxed under strains of about 1%): C₁₁ = 256, C₁₂ = 68.9, C₄₄ = 73.1.", "A polycrystal, by Hill's mean: bulk modulus 131 GPa, shear modulus 80.7 GPa, Young's modulus 201 GPa, Poisson's ratio 0.24."]}, "run_times": {"this_calculation": ["The learned potential PET-OMat, finite-difference Hessian to precondition DFT's relaxation, 2 runs (3 atoms): 10 to 11 s each on 4 vCPUs (Intel Xeon).", "VASP, r²SCAN relaxation in a fixed cell for the elastic constants, 2 runs (3 atoms, 1,024 k-points, 2 steps): 3.0 to 3.1 min each on 16 vCPUs (AMD EPYC).", "Together these used 1.7 vCPU-hours."]}}